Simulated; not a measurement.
{"formula": "MgTi0.25Ge0.75O3", "space_group": "R-3", "property": "random alloy", "of": {"alloy": "MgTi1-xGexO3", "x": 0.75}, "method": {"name": "r²SCAN on a special quasirandom cell of 120 atoms, at 0 K and without the entropy of mixing; the gap is HSE06's without spin–orbit coupling, self-consistent on one k-point, plus what a dense mesh adds in the end members, and with degenerate band edges averaged", "program": "The DFT code, and icet 4.0 for the arrangement"}, "notes": ["In our tests two codes' mixing energies differed by up to 1.3 meV per atom, which here would be 0.03 eV in the interaction parameter.", "The distances are means over each shared site's 6 nearest atoms.", "Coordinates of k are in the reciprocal axes of the conventional cell."], "caution": "Some of these results are doubtful; see the notes after them.", "structure": {"cell": {"a": 4.975, "c": 13.767}, "sites": [["Mg", "6c", 0, 0, 0.1423], [{"Ti": 0.25, "Ge": 0.75}, "6c", 0, 0, 0.3488], ["O", "18f", 0.0183, 0.3755, 0.922]], "relaxed_in": "r²SCAN", "starting_structure": "one between the relaxed MgTiO3 and MgGeO3, both begun in the structure of MgTiO3, which is a measured one from the Crystallography Open Database"}, "values": {"band_gap_eV": 5.42, "band_gap_with_spin_orbit_eV": 5.42, "gap_type": null, "bowing_at_this_x_eV": null, "end_members_gaps_in_this_structure_eV": {"MgTiO3": 5.31, "MgGeO3": 5.94}, "mixing_energy_meV_per_atom": 11.6, "interaction_parameter_eV_per_shared_site": 0.31, "formation_energy_eV_per_atom": -2.555, "density_g_per_cm3": 4.69, "volume_Å3_per_atom": 9.83, "volume_above_vegards_law_percent": 0.1, "mean_nearest_neighbour_distances_Å": {"Ti–O": 1.97, "Ge–O": 1.91}}, "ground_state": {"method": "r²SCAN", "program": "dft", "energy_above_hull_meV_per_atom": 18}, "notes_on_the_results": {"notes": ["The conduction bottom has only 10% of its weight near k = (0.17, 0.33, 0.46), unlike an end member's, so the gap counts as neither direct nor indirect. It may be narrower in a larger cell.", "The bowing has no value, since a band edge is unlike the end members'. Taken as they stand, the gaps would give 11.02 eV.", "That figure is of the gap from near k = (0.15, 0.14, 0.02) to near k = (0.17, 0.33, 0.46), which is 5.35 eV in MgTiO3 and 8.21 in MgGeO3.", "Among measured and predicted phases the hull is of MgGeO3 (C2/c), MgTi2O5 (Cmcm) and Mg2GeO4 (Fd-3m), and lies 6 meV per atom below the end members in this structure, from which the mixing energy is taken.", "The structure is the supercell's average, in MgTiO3's symmetry, and the atoms lie up to 0.07 Å from its sites. A learned potential took the relaxation's first steps, and DFT finished it.", "The formation energy is relative to hcp Mg, diamond Ge, ω-Ti (lower in r²SCAN than its usual form) and O₂ molecules."], "on_the_method": {"known_error": "In our tests on 35 oxides of early transition metals to which it gave over 4 eV, HSE06's gap was always wider than the measured one, mostly an edge of absorption, by 1.0 eV on average."}}, "run_times": {"this_property": ["r²SCAN single point, 7 runs (10 atoms): from 6 s to 10 s (both of those: 432 k-points) on 4 vCPUs (AMD EPYC), summing to 61 s.", "r²SCAN relaxation, 4 runs (10 atoms): from 4 s to 11 s (both of those: 98 k-points, 6 steps) on 4 vCPUs, summing to 30 s.", "r²SCAN relaxation (120 atoms, 2×2×2 k-mesh, 4 steps): 59 s on 16 vCPUs (AMD EPYC).", "r²SCAN single point with band energies, 7 runs (10 atoms): from 5 s (98 k-points, bands at 92 k-points) to 13 s (98 k-points, bands at 30 k-points) on 4 vCPUs, summing to 54 s.", "r²SCAN single point with band energies (120 atoms, 1 k-point, bands at 13 k-points): 54 s on 16 vCPUs (AMD EPYC).", "The learned potential PET-MAD, first guess at the structure, which DFT may not use (10 atoms): 11 s on 4 vCPUs (AMD EPYC).", "The learned potential PET-MAD, relaxations of the shaken end members, with the choice of their supercell (120 atoms): 35 s on 4 vCPUs (Intel Xeon).", "HSE06 single point with band energies, 4 runs (10 atoms, bands at 5 k-points): from 10 s to 16 s (both of those: 4×4×4 k-mesh) on 16 vCPUs (AMD EPYC), summing to 54 s.", "icet and the learned potential PET-MAD, search for a special quasirandom structure, and its relaxation to start DFT from (120 atoms): 66 s on 4 vCPUs (AMD EPYC).", "r²SCAN+SOC single point with band energies, 2 runs (10 atoms, 12 k-points, bands at 5 k-points): 9 s each on 4 vCPUs (AMD EPYC).", "HSE06 single point with unfolded bands (120 atoms, 1 k-point, bands at 5 k-points): 22 min on 16 vCPUs (AMD EPYC).", "Together these used 7.0 vCPU-hours.", "Its runs, timed or not, include those on its pure end members."]}}